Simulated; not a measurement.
{"material": "amorphous SiO₂/largely crystalline HfO₂ with an oxide layer of 75% Sc and 25% Al", "family": "dipole layers between amorphous silica and largely crystalline hafnia", "design": {"dopant": "Sc", "codopant": "Al", "share": 25}, "added_cations_1e14_per_cm2": {"Al": 1.81, "Sc": 5.44}, "method": "Learned potentials made this structure. NEP89 quenched the two films, and PET-MAD relaxed them, and then, with every mass set to 25 u, melted the middle of the stack at 5000 K, held it at 3200 K for 4.5 ps, cooled it to 1400 K in 9 ps and then to 100 K, and relaxed it. r²SCAN at 500 eV (PAW, Γ point, dipole correction) then relaxed it for up to 12 steps, towards 0.12 eV/Å. Atoms tagged 0 stayed where the potentials put them, and those tagged 2 moved as one body. The undoped stacks' and crystalline oxides' values were calculated beforehand in the DFT code, with the same PAW files. A threshold shift is the vacuum step of a blank, which is the same stack with a layer of HfO₂, less this stack's.", "check_against_measurements": "This method missed its check: for six elements, differences between mean shifts were 0.32 V off, where 0.25 was allowed and predicting no change gives 0.44. That supports a large change's direction, and not its size. The other quantities are unchecked. Measured with Al alone, in other stacks: +40 mV for each 10¹⁴/cm² (Suarez-Segovia et al., IEEE Electron Device Letters), and +0.12 V for 0.56 nm of its oxide (Zheng et al., IEEE Transactions on Electron Devices, 2022). Measured with Sc alone, in other stacks: −0.05 V for a whole film of its oxide, with fixed charge taken out (Adachi et al., ECS Transactions 11(4), 157, 2007).", "limits": "There is no silicon channel, gate metal or fixed charge, and the layer was put at the interface by hand. The potentials have no explicit long-range electrostatics. PET-MAD's energies favour large dipoles more than r²SCAN's do, so it probably exaggerates differences between layers. The slab's free faces can set its gap. The melt's height is fixed by an assumed volume for each oxide, which the added thickness mostly repeats.", "note": "This is one small glass. Its step scatters from glass to glass by 0.6 to 1.2 V, depending on the layer, so only the mean of many is a prediction. A state's shares are as the DFT code divides it among the atoms, and another division would give other shares.", "zero_of_the_shifts": "The blank only adds HfO₂ to HfO₂, which should shift nothing, yet its vacuum step lies 0.26 ± 0.05 V from that of the stack with no layer, for an unknown cause. So the zero of these shifts is unsure by about that much, and those from the blank were mostly more negative than the measured ones. This layer's mean shift is negative from the blank and positive from the stack with no layer, so the calculation doesn't show which way it moves a threshold.", "threshold_shift_of_all_cells_V": {"mean": -0.063, "standard_error": 0.067, "cells": 127, "mean_from_the_stack_with_no_layer": 0.198}, "r2SCAN": {"vacuum_step_hafnia_less_silica_eV": -1.302, "slab_gap_eV": 4.432, "highest_filled_state_shares": {"O": 0.94, "Si": 0.0, "Hf": 0.03, "Sc": 0.03, "Al": 0.0}, "lowest_empty_state_shares": {"O": 0.24, "Si": 0.01, "Hf": 0.08, "Sc": 0.67, "Al": 0.01}, "threshold_shift_V": -0.32, "largest_force_left_eV_per_angstrom": 0.073, "dopants": {"Al": {"effective_coordination_number": 3.94, "oxygen_bond_angstrom": 1.767, "share_of_its_oxygens_on_Si": 0.38, "share_of_its_oxygens_on_Hf": 0.38}, "Sc": {"effective_coordination_number": 5.23, "oxygen_bond_angstrom": 2.111, "share_of_its_oxygens_on_Si": 0.17, "share_of_its_oxygens_on_Hf": 0.75}}, "Si_O_Si_bridges": 44, "oxygens_on_one_Si": 8, "O_O_bonds": 0}, "structure_from_the_learned_potentials": {"cell_angstrom": [10.5, 10.5, 28.0], "elements": "O Si O Si O O O Si Si Si Si O O O O O O O Si O O O O O O O O Si Si O O O Si Si Si Si O O O O O Si O Si Si O O Si O O O Si Si Si O O Si O O O O O O O O O O Si Si O O Si O O O O Hf O Hf O Hf O O O O O O O Hf O O O O Hf O Hf Hf Hf Hf Hf O O O O O O O O Hf Hf O O O O O O O O Hf Hf O O Hf O Hf O O Hf O Hf O Hf O O Hf O Hf O Hf Hf O Hf O O O O O O O Sc O O Sc Sc O Al O Sc O O Sc Sc Al O", "tags": "11100011011101111000110011011101001011001111000111100000000100000100000112211211111112122112122122112222121111211122211212222222211211212212112211111111111111111111", "positions_angstrom": [[9.081, 4.35, 12.117], [5.621, 3.551, 13.443], [6.148, 2.618, 9.354], [8.991, 2.382, 6.146], [5.299, 9.043, 7.045], [9.316, 6.219, 5.06], [2.501, 0.302, 12.896], [7.447, 0.264, 11.092], [4.609, 7.704, 7.628], [2.051, 4.734, 11.35], [5.256, 2.056, 10.615], [1.689, 0.396, 10.384], [9.418, 9.768, 7.407], [0.228, 1.449, 12.63], [6.915, 5.673, 9.448], [3.181, 5.791, 11.789], [4.372, 5.179, 9.295], [3.86, 3.095, 7.933], [1.38, 1.75, 6.505], [6.755, 5.609, 5.052], [1.967, 3.553, 12.447], [4.91, 7.641, 9.217], [10.026, 8.776, 5.059], [5.055, 3.831, 5.793], [7.169, 3.831, 13.863], [8.242, 1.249, 10.036], [8.08, 2.36, 7.5], [4.441, 6.225, 12.693], [9.685, 5.578, 11.286], [9.226, 7.117, 11.691], [10.437, 7.407, 7.258], [5.841, 0.524, 10.89], [5.292, 5.45, 5.726], [2.692, 6.386, 6.077], [2.734, 1.032, 9.284], [8.342, 5.941, 8.686], [4.219, 7.417, 13.762], [9.482, 5.402, 9.658], [0.071, 2.704, 6.418], [8.96, 0.892, 5.441], [2.128, 4.239, 9.754], [1.165, 0.267, 11.942], [8.342, 0.627, 17.236], [9.601, 8.599, 11.158], [9.948, 10.167, 5.909], [8.339, 5.241, 7.245], [8.464, 3.611, 5.227], [7.328, 1.684, 8.739], [8.126, 9.313, 11.036], [0.189, 9.439, 12.04], [5.568, 3.02, 11.874], [4.161, 2.634, 6.411], [5.199, 0.071, 7.56], [8.218, 5.172, 5.626], [0.951, 0.298, 5.907], [2.693, 2.35, 5.739], [10.4, 7.28, 5.627], [2.547, 5.174, 7.17], [3.906, 0.121, 8.538], [10.296, 8.609, 9.678], [8.208, 7.57, 8.526], [5.4, 6.366, 7.093], [3.919, 6.022, 5.043], [6.625, 0.3, 8.268], [1.715, 1.569, 8.068], [3.679, 1.961, 10.278], [4.995, 1.237, 6.434], [9.597, 8.398, 8.257], [3.162, 4.442, 8.498], [3.12, 7.67, 6.971], [1.366, 6.71, 5.225], [5.461, 6.229, 9.884], [2.821, 4.509, 17.279], [1.969, 9.663, 22.953], [1.97, 6.165, 22.957], [2.031, 2.278, 15.096], [4.316, 4.512, 18.744], [1.967, 2.663, 22.954], [6.917, 9.698, 17.79], [0.301, 4.464, 17.247], [4.3, 0.864, 18.846], [3.004, 6.247, 19.109], [5.408, 2.706, 19.285], [5.503, 6.23, 19.161], [8.124, 8.121, 17.298], [4.374, 4.415, 20.944], [8.257, 9.667, 19.29], [9.623, 4.421, 20.943], [3.12, 7.914, 22.529], [5.444, 8.173, 17.106], [0.447, 1.025, 17.151], [9.627, 7.913, 20.944], [2.756, 7.704, 16.979], [3.116, 0.914, 22.526], [6.894, 0.916, 21.14], [1.58, 6.098, 17.702], [0.534, 9.663, 21.424], [5.784, 6.165, 21.428], [4.148, 7.933, 18.74], [9.388, 7.868, 18.901], [9.62, 0.92, 20.941], [1.649, 4.415, 21.139], [9.66, 9.667, 22.892], [9.658, 2.668, 22.893], [3.058, 9.73, 18.592], [9.662, 6.165, 22.899], [5.536, 9.576, 19.325], [8.191, 4.25, 16.989], [1.427, 9.447, 17.133], [9.385, 4.323, 18.758], [6.898, 4.416, 21.138], [7.794, 1.574, 14.91], [2.974, 2.154, 18.231], [10.069, 6.274, 14.84], [4.37, 0.915, 20.944], [7.221, 6.165, 22.957], [4.411, 9.666, 22.901], [0.311, 6.145, 19.317], [3.564, 0.907, 14.428], [8.365, 0.916, 22.525], [5.699, 0.856, 17.388], [4.411, 6.162, 22.897], [8.37, 7.914, 22.528], [1.654, 7.914, 21.138], [3.116, 4.413, 22.528], [7.218, 2.667, 22.955], [6.901, 7.914, 21.139], [5.78, 2.666, 21.427], [7.22, 9.664, 22.954], [9.579, 0.925, 18.843], [7.636, 0.786, 12.613], [5.782, 9.664, 21.428], [8.254, 2.597, 18.961], [0.317, 9.621, 19.074], [0.531, 2.665, 21.424], [8.31, 6.09, 18.883], [8.368, 4.416, 22.527], [1.645, 0.914, 21.137], [1.541, 2.826, 17.085], [0.533, 6.166, 21.428], [4.852, 4.945, 13.602], [9.188, 7.871, 15.518], [4.376, 7.92, 20.946], [4.408, 2.664, 22.896], [9.992, 3.057, 14.52], [0.174, 7.667, 17.268], [0.761, 5.667, 11.46], [5.656, 4.386, 17.298], [7.587, 6.44, 15.514], [8.732, 4.848, 15.043], [8.101, 9.47, 14.8], [0.103, 9.484, 15.566], [6.829, 2.684, 17.514], [8.599, 2.62, 13.062], [2.947, 10.055, 15.798], [1.015, 2.743, 13.638], [5.28, 10.158, 14.485], [6.915, 6.041, 17.357], [5.54, 6.48, 11.495], [0.313, 2.676, 19.214], [4.293, 8.483, 15.377], [9.452, 0.679, 15.539], [6.966, 0.184, 14.206], [4.897, 2.382, 14.297]]}, "structure_after_r2SCAN": {"cell_angstrom": [10.5, 10.5, 28.0], "elements": "O Si O Si O O O Si Si Si Si O O O O O O O Si O O O O O O O O Si Si O O O Si Si Si Si O O O O O Si O Si Si O O Si O O O Si Si Si O O Si O O O O O O O O O O Si Si O O Si O O O O Hf O Hf O Hf O O O O O O O Hf O O O O Hf O Hf Hf Hf Hf Hf O O O O O O O O Hf Hf O O O O O O O O Hf Hf O O Hf O Hf O O Hf O Hf O Hf O O Hf O Hf O Hf Hf O Hf O O O O O O O Sc O O Sc Sc O Al O Sc O O Sc Sc Al O", "tags": "11100011011101111000110011011101001011001111000111100000000100000100000112211211111112122112122122112222121111211122211212222222211211212212112211111111111111111111", "positions_angstrom": [[9.303, 4.495, 12.257], [5.731, 3.567, 13.36], [6.12, 2.618, 9.306], [8.991, 2.382, 6.146], [5.299, 9.043, 7.045], [9.316, 6.219, 5.06], [2.654, 0.172, 12.703], [7.472, 0.303, 11.061], [4.609, 7.704, 7.628], [2.078, 4.815, 11.262], [5.239, 2.074, 10.572], [1.669, 0.331, 10.299], [9.418, 9.768, 7.407], [0.368, 1.353, 12.605], [6.914, 5.623, 9.384], [3.266, 5.776, 11.722], [4.379, 5.154, 9.285], [3.86, 3.095, 7.933], [1.38, 1.75, 6.505], [6.755, 5.609, 5.052], [1.945, 3.603, 12.292], [4.912, 7.621, 9.215], [10.026, 8.776, 5.059], [5.055, 3.831, 5.793], [7.297, 3.822, 13.642], [8.249, 1.302, 10.01], [8.08, 2.36, 7.5], [4.537, 6.185, 12.613], [9.781, 5.674, 11.277], [9.221, 7.164, 11.691], [10.437, 7.407, 7.258], [5.866, 0.567, 10.906], [5.292, 5.45, 5.726], [2.692, 6.386, 6.077], [2.728, 1.019, 9.26], [8.342, 5.941, 8.686], [4.332, 7.44, 13.578], [9.465, 5.405, 9.688], [0.071, 2.704, 6.418], [8.96, 0.892, 5.441], [2.098, 4.257, 9.702], [1.26, 0.168, 11.873], [8.89, 0.508, 16.867], [9.613, 8.625, 11.126], [9.948, 10.167, 5.909], [8.339, 5.241, 7.245], [8.464, 3.611, 5.227], [7.315, 1.693, 8.718], [8.153, 9.355, 10.986], [0.227, 9.391, 12.028], [5.513, 3.074, 11.796], [4.161, 2.634, 6.411], [5.199, 0.071, 7.56], [8.218, 5.172, 5.626], [0.951, 0.298, 5.907], [2.693, 2.35, 5.739], [10.4, 7.28, 5.627], [2.547, 5.174, 7.17], [3.906, 0.121, 8.538], [10.32, 8.599, 9.663], [8.208, 7.57, 8.526], [5.4, 6.366, 7.093], [3.919, 6.022, 5.043], [6.625, 0.3, 8.268], [1.715, 1.569, 8.068], [3.655, 1.947, 10.269], [4.995, 1.237, 6.434], [9.597, 8.398, 8.257], [3.162, 4.442, 8.498], [3.12, 7.67, 6.971], [1.366, 6.71, 5.225], [5.483, 6.199, 9.839], [3.338, 4.42, 16.852], [2.572, 9.558, 22.508], [2.574, 6.06, 22.513], [2.321, 2.198, 14.816], [4.869, 4.341, 18.282], [2.571, 2.558, 22.509], [7.468, 9.581, 17.353], [0.831, 4.403, 16.836], [4.894, 0.786, 18.406], [3.564, 6.144, 18.664], [6.024, 2.585, 18.844], [6.064, 6.108, 18.707], [8.623, 7.962, 16.928], [4.978, 4.31, 20.499], [8.824, 9.56, 18.871], [10.227, 4.316, 20.498], [3.723, 7.809, 22.084], [5.95, 8.095, 16.71], [0.954, 0.922, 16.804], [10.231, 7.808, 20.5], [3.255, 7.678, 16.594], [3.72, 0.809, 22.081], [7.498, 0.811, 20.696], [2.137, 6.024, 17.265], [1.137, 9.558, 20.979], [6.388, 6.06, 20.983], [4.688, 7.84, 18.35], [9.924, 7.755, 18.49], [10.224, 0.815, 20.496], [2.252, 4.31, 20.694], [10.264, 9.562, 22.447], [10.262, 2.563, 22.449], [3.615, 9.658, 18.21], [10.265, 6.06, 22.455], [6.116, 9.492, 18.896], [8.699, 4.299, 16.533], [1.876, 9.389, 16.805], [9.904, 4.276, 18.307], [7.502, 4.312, 20.693], [8.03, 1.657, 14.849], [3.588, 2.18, 17.93], [10.518, 6.314, 14.404], [4.974, 0.81, 20.499], [7.825, 6.06, 22.512], [5.015, 9.561, 22.457], [0.877, 6.07, 18.876], [3.836, 0.853, 14.127], [8.969, 0.811, 22.081], [6.241, 0.717, 16.897], [5.015, 6.058, 22.452], [8.974, 7.809, 22.083], [2.257, 7.81, 20.693], [3.72, 4.308, 22.083], [7.821, 2.562, 22.51], [7.505, 7.809, 20.695], [6.384, 2.561, 20.983], [7.823, 9.559, 22.51], [10.096, 0.838, 18.437], [7.773, 0.842, 12.55], [6.385, 9.559, 20.984], [8.841, 2.53, 18.417], [0.885, 9.514, 18.688], [1.135, 2.56, 20.98], [8.84, 5.999, 18.516], [8.972, 4.311, 22.082], [2.249, 0.809, 20.692], [2.037, 2.757, 16.86], [1.137, 6.061, 20.983], [4.924, 4.937, 13.576], [9.644, 7.88, 15.132], [4.98, 7.816, 20.502], [5.011, 2.56, 22.451], [10.194, 2.971, 14.387], [0.672, 7.596, 16.827], [0.858, 5.848, 11.323], [6.173, 4.258, 16.818], [8.007, 6.482, 15.056], [9.128, 4.958, 14.519], [8.396, 9.546, 14.665], [0.518, 9.483, 15.186], [7.436, 2.592, 16.86], [8.74, 2.612, 12.977], [3.356, 10.096, 15.553], [1.2, 2.694, 13.511], [5.558, 10.14, 14.157], [7.424, 5.954, 16.953], [5.643, 6.406, 11.438], [0.904, 2.602, 18.773], [4.677, 8.49, 15.135], [9.91, 0.673, 15.176], [7.203, 0.243, 14.16], [5.131, 2.363, 14.249]]}, "run_times": ["melt and quench of 2 cells with the learned potential PET-MAD, 64 runs (164 atoms): 2,057 to 5,938 s each on 4 vCPUs (AMD EPYC, Intel Xeon).", "r²SCAN relaxation, 128 runs (164 atoms): 103 to 852 s each on 16 vCPUs (AMD EPYC, Intel Xeon).", "HSE06 single point, 4 runs (164 atoms): 403 to 654 s each on 16 vCPUs (AMD EPYC)."]}